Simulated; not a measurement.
{"formula": "Cs3AlGe2O7", "space_group": "C2/c", "property": "Bader charges", "method": {"name": "r²SCAN, with Bader's analysis of the density", "program": "our DFT code", "known_error": "In our tests on over 100 crystals, our DFT code's and VASP's mean charges of an element differed by 0.01 e in the median, and by about 0.3 e at most, in perchlorates, where our DFT code's match a calculation with all the electrons."}, "notes": ["Sites are numbered by element in the order of the structure's list, and are given only where an element's atoms differ by 0.05 e or more.", "A Bader charge is not an oxidation state: in a salt it's usually smaller, and in an alloy it also counts how the atoms share the space.", "Our own script averages the atoms' charges, and gives any maximum of the density on a bond between two like atoms of a non-metal or metalloid to those atoms.", "The remaining notes are on the crystal's structure and ground state.", "The gap in r²SCAN is typically 20 to 30% too narrow, by our tests."], "structure": {"cell": {"a": 9.684, "b": 17.272, "c": 7.657, "beta": 126.72}, "sites": [["Cs", "4e", 0, 0.0125, 0.25], ["Cs", "8f", 0.2112, 0.1956, 0.7307], ["Al", "4e", 0, 0.4415, 0.25], ["Ge", "8f", 0.1618, 0.4009, 0.7388], ["O", "4e", 0, 0.6444, 0.25], ["O", "8f", 0.1005, 0.3788, 0.476], ["O", "8f", 0.1403, 0.1361, 0.0607], ["O", "8f", 0.158, 0.4979, 0.2661]], "relaxed_in": "r²SCAN", "starting_structure": "a measured one from the Crystallography Open Database"}, "values": {"mean_charges_e": {"Cs": 0.87, "Al": 2.56, "Ge": 2.43, "O": -1.43}, "charges_of_unlike_sites_e": {"O1": -1.34, "O2": -1.49, "O3": -1.35, "O4": -1.5}, "mean_basin_volumes_Å3": {"Cs": 35.7, "Al": 3.5, "Ge": 7.9, "O": 18.0}}, "ground_state": {"method": "r²SCAN", "program": "our DFT code", "energy_above_hull_meV_per_atom": 0, "magnetic_order": "none"}, "run_times": {"this_property": ["Our DFT code, r²SCAN single point with Bader charges (26 atoms, 72 k-points): 15 s on 16 vCPUs (AMD EPYC)."]}}